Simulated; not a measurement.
{"formula": "ScNiPt2", "space_group": "I4/mmm", "property": "relaxed structure and formation energy", "method": {"name": "r²SCAN", "program": "our DFT code", "known_error": "On magnetic metals in our tests, it missed measured formation enthalpies by 0.08 eV per atom and volumes by 2% on average. Its competing phases and elements may have used any of our builds. Put on one zero, their energies agreed within 0.13 meV per atom in nine of ten, but about one magnetic run in fifty ended in another state."}, "notes": ["A learned potential took the relaxation's first steps, and DFT finished it. No distortion of lower symmetry was looked for, except any that an order of spins or orbitals brings, so the crystal may be unstable against one.", "The values with spin–orbit coupling rest on a further run, with no atom moved and the spins started along c. All the others leave it out. In our tests on six compounds, our DFT code and VASP differed by 0.01 eV per atom on average in the coupling's effect on the formation energy.", "The hull is built from a list of measured and predicted phases of these elements, in the same method. Most of those were relaxed by a learned potential and then loosely by DFT, which in a few left the potential's cell as it was.", "In our tests the cohesive energies of 22 transition metals missed by 0.4 eV per atom on average, and a compound carries its elements' errors in proportion.", "The states at the Fermi level are averaged over about 0.1 eV.", "The formation energy is relative to hcp Sc (ferromagnetic in r²SCAN, unlike the real metal; the moments lower that metal by about 40 meV per Sc atom), ferromagnetic fcc Ni and fcc Pt.", "r²SCAN can give a metal moments that are too large, or that the real one lacks, and can choose the wrong order."], "caution": "Some of these results are doubtful; see the notes after them.", "structure": {"cell": {"a": 3.963, "c": 7.658}, "sites": [["Sc", "2a", 0, 0, 0], ["Ni", "2b", 0, 0, 0.5], ["Pt", "4d", 0, 0.5, 0.25]], "relaxed_in": "r²SCAN", "before_relaxation": {"source": "a calculated one from the Alexandria database", "space_group": "I4/mmm", "cell": {"a": 3.988, "c": 7.723}, "sites": [["Sc", "2a", 0, 0, 0], ["Ni", "2b", 0, 0, 0.5], ["Pt", "4d", 0, 0.5, 0.25]]}}, "values": {"formation_energy_eV_per_atom": -0.83, "energy_above_hull_meV_per_atom": 108, "cohesive_energy_eV_per_atom": 5.84, "band_gap_eV": 0.0, "states_at_fermi_level_per_eV_per_atom": 0.69, "unenhanced_sommerfeld_coefficient_mJ_per_K2_per_mol_of_atoms": 1.63, "density_g_per_cm3": 13.63, "volume_Å3_per_atom": 15.04, "magnetic_order": "ferromagnetic", "kind_of_order_is_decided_in_this_method": false, "net_moment_μB_per_formula_unit": 0.77, "formation_energy_with_spin_orbit_eV_per_atom": -0.811, "band_gap_with_spin_orbit_eV": 0.0, "states_at_fermi_level_with_spin_orbit_per_eV_per_atom": 0.74, "dimensions_of_bonding": 3, "is_polar": false, "nearest_neighbours_Å": {"Ni–Pt": 2.76, "Sc–Pt": 2.76}, "neighbours": {"Sc": "8 Pt at 2.76 Å and 4 Ni at 2.80 Å [cuboctahedron]", "Ni": "8 Pt at 2.76 Å and 4 Sc at 2.80 Å [cuboctahedron]", "Pt": "4 Sc at 2.76 Å, 4 Ni at 2.76 Å and 4 Pt at 2.80 Å [cuboctahedron]"}, "shortest_distances_of_other_pairs_Å": {"Sc–Sc": 3.96, "Ni–Ni": 3.96}, "lowest_mixture_of_other_formulas": [{"formula": "ScPt2", "space_group": "I4_1/amd", "share_of_atoms": 0.75, "formation_energy_eV_per_atom": -1.218, "structure_is_from": "Alexandria"}, {"formula": "Ni", "share_of_atoms": 0.25}], "energy_above_that_mixture_meV_per_atom": 84}, "notes_on_the_results": {"notes": ["The crystal lies 108 meV per atom above another structure of this formula, one from OQMD in space group P4/mmm. That structure has a formation energy of −0.937 eV per atom and 14.7 Å³ per atom, and is listed with 4 atoms in its primitive cell. On its own mesh of k-points, that structure's gap is zero in r²SCAN.", "The magnetic order is undecided, since the lowest states are too close to rank with confidence."]}, "run_times": {"relaxation_and_ground_state": ["The learned potential PET-OMat, first guess at the structure, which DFT may not use (4 atoms): 10 s on 4 vCPUs (AMD EPYC).", "Our DFT code, r²SCAN single point, 6 runs: from 3 s (4 atoms, 600 k-points, light settings) to 19 s (8 atoms, 300 k-points, spin-polarised, light settings) on 4 vCPUs (AMD EPYC), summing to 51 s.", "Our DFT code, r²SCAN single point, 4 runs (spin-polarised): from 10 s (4 atoms, 3,456 k-points) to 50 s (8 atoms, 1,728 k-points) on 16 vCPUs, summing to 88 s.", "Our DFT code, r²SCAN relaxation (4 atoms, 600 k-points, spin-polarised, 5 steps): 32 s on 4 vCPUs (AMD EPYC).", "Our DFT code, r²SCAN relaxation (4 atoms, 3,456 k-points, spin-polarised, 5 steps): 77 s on 16 vCPUs (Intel Xeon).", "Our DFT code, r²SCAN single point, 2 runs (4 atoms, spin-polarised, light settings): 7 s (600 k-points) and 9 s (1,024 k-points) on 4 vCPUs (AMD EPYC).", "Our DFT code, r²SCAN relaxation (8 atoms, 1,728 k-points, spin-polarised, 4 steps): 45 s on 16 vCPUs (Intel Xeon).", "Our DFT code, r²SCAN single point with band energies (4 atoms, 3,456 k-points, bands at 550 k-points, spin-polarised): 16 s on 16 vCPUs (AMD EPYC).", "Our DFT code, r²SCAN single point with density of states (4 atoms, 15×15×15 k-mesh, spin-polarised): 22 s on 16 vCPUs (Intel Xeon).", "Our DFT code, r²SCAN+SOC single point with density of states (4 atoms, 15×15×15 k-mesh): 50 s on 16 vCPUs (Intel Xeon).", "Together these used 87 vCPU-minutes."]}}